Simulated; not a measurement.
{"formula": "CsHg(NO3)Cl2", "space_group": "P6_3/mmc", "property": "quasiparticle band gap", "method": {"name": "G₀W₀ from r²SCAN, without phonons or spin–orbit coupling, but for the values that name the coupling", "program": "dft", "known_error": "In our tests on 25 oxides such as SnO₂, CaO and LaAlO₃, G₀W₀ from r²SCAN missed 12 measured band gaps by 0.4 eV on average, either way, and lay 0.3 above 13 edges of absorption."}, "notes": ["For the gap with spin–orbit coupling, each band edge is moved as the coupling moves it in r²SCAN.", "Excitons absorb light below this gap: by some tens of meV in a covalent semiconductor, by up to several tenths of an eV in an oxide, and by 1 to 4 eV where molecular ions or separate groups, such as NO₂⁻ or VO₄³⁻, hold them.", "The DFT code gives the quasiparticle levels, and our own scripts extrapolate them in plane waves and k-points and interpolate them onto a denser mesh of k-points."], "caution": "Some of these results are doubtful; see the notes after them.", "values": {"band_gap_eV": 6.07, "gap_type": "direct, or nearly so", "valence_top_at": "Γ", "conduction_bottom_at": "Γ", "least_direct_gap_eV": 6.07, "numerical_error_eV": 0.1, "quasiparticle_weight_at_valence_top": 0.76, "quasiparticle_weight_at_conduction_bottom": 0.84, "gap_between_the_same_states_in_r²SCAN_eV": 3.46, "gap_between_the_same_states_with_bare_exchange_eV": 13.9, "band_gap_with_spin_orbit_eV": 6.07, "least_direct_gap_with_spin_orbit_eV": 6.07}, "measured": ["Measured: band gap 3.1 eV."], "structure": {"cell": {"a": 5.934, "c": 11.501}, "sites": [["Cs", "2a", 0, 0, 0], ["Hg", "2c", "1/3", "2/3", 0.25], ["N", "2d", "1/3", "2/3", 0.75], ["Cl", "4f", "1/3", "2/3", 0.0494], ["O", "6h", 0.7889, 0.5778, 0.25]], "relaxed_in": "r²SCAN", "starting_structure": "a calculated one from the Open Quantum Materials Database"}, "ground_state": {"method": "r²SCAN", "program": "dft", "energy_above_hull_meV_per_atom": 0, "band_gap_eV": 3.46, "band_gap_with_spin_orbit_eV": 3.46, "magnetic_order": "none"}, "notes_on_the_results": {"notes": ["Other k-points, in another valley or along a flat band, lie so near an edge in energy that whether the gap is direct is too close to tell. Taken at face value, the valence band is about as high at A as at Γ.", "On 18 k-points, with the screening and the empty bands cut off at 100 eV, G₀W₀'s gap is an unconverged 5.69 eV. Extrapolating the mesh, from 4 and 18 points, changes that by −0.01 eV. Extrapolating the basis, by runs with harder PAW files and cutoffs of up to 260 eV on a coarser mesh, and by a remainder that is fitted to higher cutoffs in small cells, changes it by +0.39 eV. The numerical error is about ±0.10 eV, mostly from the basis.", "Spin–orbit coupling changes r²SCAN's gap by under 0.02 eV."]}, "run_times": {"this_property": ["G₀W₀@r²SCAN quasiparticle energies with their ground state, 3 runs (16 atoms): from 15 s (4 k-points, 862 bands, 100 eV screening cutoff) to 85 s (18 k-points, 862 bands, 100 eV screening cutoff) on 4 vCPUs (Intel Xeon), summing to 2.5 min.", "G₀W₀@r²SCAN quasiparticle energies with their ground state, 2 runs (16 atoms, 4 k-points): 27 s (1,754 bands, 165 eV screening cutoff) and 61 s (3,405 bands, 260 eV screening cutoff) on 16 vCPUs (AMD EPYC).", "r²SCAN single point with band energies (16 atoms, 32 k-points, bands at 4 k-points): 9 s on 4 vCPUs (Intel Xeon).", "r²SCAN+SOC single point with band energies (16 atoms, 32 k-points, with a search for the band edges over many further k-points): 14 s on 16 vCPUs (AMD EPYC).", "Together these used 38 vCPU-minutes."]}}